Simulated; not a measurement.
{"formula": "Ag2GeS3", "space_group": "P2_1/c", "property": "band gap", "method": {"name": "HSE06, without phonons or spin–orbit coupling, but for the values that name the coupling", "program": "dft", "known_error": "In our tests on 80 compounds of Cu or Ag, HSE06 missed the measured gap by 0.35 eV on average, and was usually too narrow."}, "notes": ["HSE06's band edges were sought on its k-mesh, at points where the ground state's bands lie at or near their edges, and where its own levels pointed to a narrower gap. So a place that symmetry doesn't fix is usually taken from those bands, and is only rough.", "Coordinates of k are in the reciprocal axes of the conventional cell."], "caution": "The crystal's structure or ground state is in some doubt; see the notes after the results.", "values": {"band_gap_eV": 2.02, "gap_type": "indirect", "valence_top_at": "near k = (0.43, 0.43, −0.43)", "conduction_bottom_at": "Γ", "least_direct_gap_eV": 2.22, "least_direct_gap_at": "Γ", "band_gap_with_spin_orbit_eV": 2.0}, "measured": ["Measured on Ag2GeS3 (Cmc21): band gap 1.98 eV (optical absorption edge).", "Measured on Ag2GeS3 (Cmc21): band gap 2.04 eV (powder, UV-vis diffuse reflectance).", "Measured on Ag2GeS3 (Cmc21): smallest direct gap 2.13 eV (powder, UV-vis diffuse reflectance)."], "structure": {"cell": {"a": 6.706, "b": 6.72, "c": 13.429, "beta": 118.11}, "sites": [["Ag", "4e", 0.0181, 0.1202, 0.3851], ["Ag", "4e", 0.2638, 0.5262, 0.7518], ["Ge", "4e", 0.3361, 0.6601, 0.4976], ["S", "4e", 0.0454, 0.7429, 0.8408], ["S", "4e", 0.3453, 0.1762, 0.0226], ["S", "4e", 0.3818, 0.6957, 0.1525]], "relaxed_in": "r²SCAN", "starting_structure": "a guess, made by putting other elements into another crystal's structure, and relaxing or resizing it with learned potentials"}, "ground_state": {"method": "r²SCAN", "program": "dft", "energy_above_hull_meV_per_atom": 11, "band_gap_eV": 1.34, "magnetic_order": "none"}, "notes_on_the_results": {"notes": ["The gap with spin–orbit coupling is HSE06's, less the 0.02 eV that the coupling takes from the gap in r²SCAN on this structure.", "The remaining notes are on the crystal's structure and ground state.", "The crystal lies 11 meV per atom above another structure of this formula, one from our own calculations in space group Cc.", "Another structure of this formula, one from the Materials Project in space group Cmc2_1, lies 6 meV per atom below the crystal."]}, "run_times": {"this_property": ["HSE06 single point with band energies (24 atoms, 36 k-points, bands at 8 k-points): 67 s on 32 vCPUs (AMD EPYC).", "r²SCAN+SOC single point with band energies (24 atoms, 18 k-points, with a search for the band edges over many further k-points): 29 s on 16 vCPUs (AMD EPYC).", "Together these used 43 vCPU-minutes.", "Of these, the runs added for a study of the band edges with spin–orbit coupling (methods run: r²SCAN+SOC) used 7.7 vCPU-minutes.", "A calculation may also rest on runs that weren't added for it."]}}